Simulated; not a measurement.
{"formula": "CrPt12Ga3", "space_group": "P4/mmm", "property": "Bader charges", "method": {"name": "r²SCAN, with Bader's analysis of the density", "program": "our DFT code", "known_error": "In our tests on over 100 crystals, our DFT code's and VASP's mean charges of an element differed by 0.01 e in the median, and by about 0.3 e at most, in perchlorates, where our DFT code's match a calculation with all the electrons."}, "notes": ["A Bader charge is not an oxidation state: in a salt it's usually smaller, and in an alloy it also counts how the atoms share the space.", "Our own script averages the atoms' charges, and gives any maximum of the density on a bond between two like atoms of a non-metal or metalloid to those atoms.", "Electrons between the atoms, as in an electride, count as an atom's unless the density has a maximum there.", "The values leave out spin–orbit coupling.", "The remaining notes are on the crystal's structure and ground state.", "r²SCAN puts the magnetic metals Cr, Fe and Co too low in energy beside many of their compounds, so one that has been made can seem unstable, most of all where that element is among its competing phases.", "r²SCAN can give a metal moments that are too large, or that the real one lacks, and can choose the wrong order."], "caution": "The crystal's structure or ground state is in some doubt; see the notes after the results.", "values": {"mean_charges_e": {"Cr": 1.21, "Pt": -0.35, "Ga": 0.99}, "mean_basin_volumes_Å3": {"Cr": 9.4, "Pt": 16.5, "Ga": 10.3}}, "structure": {"cell": {"a": 3.909, "c": 15.602}, "sites": [["Cr", "1a", 0, 0, 0], ["Pt", "1c", 0.5, 0.5, 0], ["Pt", "1d", 0.5, 0.5, 0.5], ["Pt", "2h", 0.5, 0.5, 0.2492], ["Pt", "4i", 0, 0.5, 0.124], ["Pt", "4i", 0, 0.5, 0.3747], ["Ga", "1b", 0, 0, 0.5], ["Ga", "2g", 0, 0, 0.2519]], "relaxed_in": "r²SCAN", "starting_structure": "a calculated one from the Alexandria database"}, "ground_state": {"method": "r²SCAN", "program": "our DFT code", "energy_above_hull_meV_per_atom": 19, "magnetic_order": "antiferromagnetic", "kind_of_order_is_decided_in_this_method": false}, "notes_on_the_results": {"notes": ["The remaining notes are on the crystal's structure and ground state.", "The magnetic order is undecided, since the lowest states are too close to rank with confidence."]}, "run_times": {"this_property": ["Our DFT code, r²SCAN single point with Bader charges (32 atoms, 576 k-points, spin-polarised): 5.1 min on 16 vCPUs (Intel Xeon)."]}}